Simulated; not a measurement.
{"series": "α-In₂Se₃-type In₂S₃ (fourfold side down) on α-In₂Se₃-type In₂S₃ (fourfold side up), antiparallel", "what_changes": "the density of added electrons", "about": "These values are gathered from the members' own records, and the series may have further members that aren't given here. A pair of members is compared in the methods that have both. The methods disagree on it if two put it in opposite orders, each by more than any stated margin, and it's otherwise too close to tell if one is within that margin. Signs are counted likewise. A percentage is null where the mean size is within the margin. Agreement between methods doesn't show that they're right.", "quantities": [{"quantity": "the potential's step in the first hollow (AcBbA BcCaB), in mV", "methods_and_checks": ["Plane-wave PAW DFT in VASP, for free-standing layers with static nuclei, each in its method's own structure. Each layer's type of structure is assumed, and it may never have been made in that form. A stacking's letters are its planes' sites from the bottom, with capitals for the anions and a space between layers. A step is the electrostatic potential in the vacuum above less that below. With carriers, r²SCAN+rVV10's steps are 38% off those measured in bilayers over one gate, and mostly too high. The atoms are held."], "members": [{"member": "−3×10¹³ electrons/cm²", "r²SCAN+rVV10": 1.6, "LDA": 2.0}, {"member": "−1×10¹³ electrons/cm²", "r²SCAN+rVV10": 4.5, "LDA": 3.2}, {"member": "−0.3×10¹³ electrons/cm²", "r²SCAN+rVV10": 9.5, "LDA": 5.4}, {"member": "0×10¹³ electrons/cm²", "r²SCAN+rVV10": 19.6, "LDA": 9.2}, {"member": "+0.3×10¹³ electrons/cm²", "r²SCAN+rVV10": 17.4, "LDA": 7.6}, {"member": "+1×10¹³ electrons/cm²", "r²SCAN+rVV10": 13.2, "LDA": 4.3}, {"member": "+3×10¹³ electrons/cm²", "r²SCAN+rVV10": 4.0, "LDA": -3.5}]}, {"quantity": "the energy of the bridge over the first hollow (AcBbA BcCaB), in meV per cell"}]}